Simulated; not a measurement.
{"formula": "CuNbF6", "space_group": "Fm-3m", "property": "effective masses", "method": {"name": "r²SCAN without spin–orbit coupling or phonons, as the bare bands' conductivity masses, averaged over each edge's carriers at 300 K", "program": "The DFT code and BoltzTraP2 26.3.1"}, "notes": ["The distance to the next band is the least at one k-point, among the states within 0.1 eV of the edge.", "Spin–orbit coupling splits a degenerate valence top, and in our tests on nine cubic crystals made the holes' density-of-states mass 1.8 times lighter.", "The remaining notes are on the crystal's structure and ground state.", "r²SCAN puts Cu's and Ag's filled d levels too high, so such a compound's gap is typically 1 to 2 eV too narrow, and can close."], "caution": "Some of these results are doubtful; see the notes after them.", "structure": {"cell": {"a": 8.13}, "sites": [["Cu", "4a", 0, 0, 0], ["Nb", "4b", 0.5, 0.5, 0.5], ["F", "24e", 0.2643, 0, 0]], "relaxed_in": "r²SCAN", "starting_structure": "a calculated one from the Open Quantum Materials Database"}, "values": {"electron_mass_mₑ": 11, "electron_density_of_states_mass_mₑ": 17, "effective_density_of_conduction_states_at_300_K_per_cm3": 1.8e+21, "conduction_bottom_at": "L", "distance_to_the_next_conduction_band_eV": 0.0, "hole_mass_mₑ": 4.8, "hole_density_of_states_mass_mₑ": 27, "effective_density_of_valence_states_at_300_K_per_cm3": 3.4e+21, "valence_top_at": "L", "distance_to_the_next_valence_band_eV": 0.0}, "ground_state": {"method": "r²SCAN", "program": "dft", "energy_above_hull_meV_per_atom": 46, "magnetic_order": "none"}, "notes_on_the_results": {"notes": ["Two bands meet at the valence top.", "The gap of these bands, 0.70 eV, is well under HSE06's with spin–orbit coupling, 1.90, so their edges may be other states than the real ones, or have other shapes."], "on_the_method": {"known_error": "We have no test on bands as narrow as its electrons' and holes', whose masses depend strongly on the functional, and whose real carriers often hop as small polarons."}}, "run_times": {"this_property": ["r²SCAN single point with band energies, 4 runs (8 atoms, 6×6×6 k-mesh): from 4 s (bands at 1 k-point) to 11 s (bands at 194 k-points) on 4 vCPUs (AMD EPYC), summing to 30 s.", "r²SCAN single point with band energies, 2 runs (8 atoms, 6×6×6 k-mesh, bands at 320 k-points): 7 to 8 s each on 16 vCPUs (AMD EPYC).", "BoltzTraP2, band interpolation and Boltzmann transport (8 atoms, 5 bands, 298 irreducible k-points): 8 s on 4 vCPUs (AMD EPYC).", "Together these used 6.5 vCPU-minutes."]}}